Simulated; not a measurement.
{"formula": "Hf5NiRu4", "space_group": "P4/mmm", "property": "Mössbauer parameters", "of": {"nucleus": "99Ru"}, "method": {"name": "r²SCAN", "program": "dft", "known_error": "In our tests its isomer shifts missed 11 measured ones by 0.06 mm/s on average, of a range of 1.9."}, "notes": ["The parameters are for atoms at rest. Velocities are for the γ ray of 89.4 keV. The coupling is eQVzz, for the excited level's tabulated quadrupole moment Q of +231 mb (Stone, IAEA, INDC(NDS)-0833, 2021). A site's number counts its element's sites in the structure's order.", "The hyperfine field rests on the calculated magnetic order, leaves out its orbital and dipolar parts, which can be as large, and isn't given as a value. In our tests on two oxides, with parallel spins, it was 0.9 and 2.9 times the measured one.", "The isomer shift is against Ru metal, from the density at the nucleus by a straight line that is fitted to the measured shifts of 11 sites. Four of those are complex ions, which we calculated in salts of our own choice. We haven't compared this nucleus's calculated couplings with measured ones.", "Spin–orbit coupling is left out, which can move the gradients at and beside Hf. In our tests it moved some heavy elements' by next to nothing, and Bi's in Bi₂Se₃ by over half.", "The gradients are those of the magnetic state, whose order, uneven filling of the orbitals or slight distortion can give a site a gradient or an asymmetry that the structure's symmetry forbids.", "The remaining notes are on the crystal's structure and ground state.", "r²SCAN can give a metal moments that are too large, or that the real one lacks, and can choose the wrong order."], "structure": {"cell": {"a": 3.225, "c": 16.042}, "sites": [["Hf", "1a", 0, 0, 0], ["Hf", "2g", 0, 0, 0.2017], ["Hf", "2g", 0, 0, 0.4033], ["Ni", "1d", 0.5, 0.5, 0.5], ["Ru", "2h", 0.5, 0.5, 0.101], ["Ru", "2h", 0.5, 0.5, 0.3029]], "relaxed_in": "r²SCAN", "starting_structure": "a calculated one from the Alexandria database"}, "values": {"sites": {"Ru1": {"isomer_shift_mm_per_s": -0.09, "quadrupole_coupling_mm_per_s": 0.03, "Vzz_1e21_V_per_m2": 0.35, "asymmetry": 0, "Vzz_axis": "along c", "contact_hyperfine_field_T": null}, "Ru2": {"isomer_shift_mm_per_s": -0.06, "quadrupole_coupling_mm_per_s": 0.03, "Vzz_1e21_V_per_m2": 0.39, "asymmetry": 0, "Vzz_axis": "along c", "contact_hyperfine_field_T": null}}, "mean_isomer_shift_mm_per_s": -0.08}, "ground_state": {"method": "r²SCAN", "program": "dft", "energy_above_hull_meV_per_atom": 37, "magnetic_order": "antiferromagnetic"}, "notes_on_the_results": {"notes": ["At Ru1 the calculation gives a contact hyperfine field of size 2.6 T.", "At Ru2 the calculation gives a contact hyperfine field of size 12.7 T.", "By Löwdin's projections, Ru1's d orbitals hold 7.42 electrons, and dxy + dx²−y² − (dxz + dyz)/2 − dz² is −0.01, with z along the axis of Vzz; Ru2's d orbitals hold 7.42 electrons, and dxy + dx²−y² − (dxz + dyz)/2 − dz² is 0.00, with z along the axis of Vzz. These counts move charge from anions to cations, so they compare only between sites with like neighbours, and to about 0.03 electron. A positive imbalance makes Vzz more positive, but uneven p orbitals, which aren't counted, often outweigh it."]}, "run_times": {"this_property": ["r²SCAN single point with electric field gradients, 2 runs (20 atoms, spin-polarised): 79 s (256 k-points) and 1.9 min (588 k-points) on 16 vCPUs (Intel Xeon).", "r²SCAN single point (20 atoms, 256 k-points, spin-polarised): 73 s on 16 vCPUs (Intel Xeon).", "Together these used 72 vCPU-minutes."]}}